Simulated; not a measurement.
{"formula": "CdScNpO6", "space_group": "P-31c", "property": "band gap", "method": {"name": "HSE06, without phonons or spin–orbit coupling, but for the values that name the coupling", "program": "dft", "known_error": "In our three tests on gaps that end in an empty f level, HSE06 without spin–orbit coupling lay 0 to 1.1 eV above the measured optical gap."}, "notes": ["The change that spin–orbit coupling makes to the gap is from HSE06 made self-consistent with it."], "structure": {"cell": {"a": 5.508, "c": 9.25}, "sites": [["Cd", "2b", 0, 0, 0], ["Sc", "2c", "1/3", "2/3", 0.25], ["Np", "2d", "2/3", "1/3", 0.25], ["O", "12i", 0.0123, 0.3635, 0.6374]], "relaxed_in": "r²SCAN", "starting_structure": "a calculated one from the Alexandria database"}, "values": {"band_gap_eV": 2.89, "gap_type": "indirect", "valence_top_at": "M", "conduction_bottom_at": "A", "least_direct_gap_eV": 2.93, "least_direct_gap_at": "M", "band_gap_with_spin_orbit_eV": 2.58, "least_direct_gap_with_spin_orbit_eV": 2.67}, "ground_state": {"method": "r²SCAN", "program": "dft", "energy_above_hull_meV_per_atom": 77, "band_gap_eV": 1.23, "band_gap_with_spin_orbit_eV": 1.0, "magnetic_order": "none"}, "run_times": {"this_property": ["HSE06 single point with band energies, 2 runs (18 atoms): 44 s (18 k-points, bands at 2 k-points) and 1.9 min (75 k-points, bands at 3 k-points) on 16 vCPUs (Intel Xeon).", "HSE06+SOC single point with band energies (18 atoms, 18 k-points, bands at 2 k-points): 4.1 min on 16 vCPUs (AMD EPYC).", "Together these used 1.8 vCPU-hours."]}}